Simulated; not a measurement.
{"formula": "Y3Pd2Ge4", "space_group": "C2/m", "property": "optical response and colour of a metal", "method": {"name": "r²SCAN", "program": "dft", "known_error": "In our tests on 21 metals, its reflectance near 633 nm missed the measured one by 4 percentage points in the median, but by 19 to 28 in copper, TiN and AuAl₂, and in an earlier test by 38 in VN."}, "notes": ["The spectrum is that of independent particles, without local fields or spin–orbit coupling. The free electrons' damping isn't calculated, but taken as 0.1 eV. The transitions between bands are smeared by 0.1 eV, and their lifetimes, which would smooth peaks and dips, are left out.", "A reflectance is a flat surface's at normal incidence, and the colour is that of its mirror reflection in daylight. They and ε are means over polarisations. The film is free-standing and has that mean ε, and the sunlight is AM1.5G. The sphere is far smaller than the wavelength, and a value for a range is a mean over photon energy.", "The lowest plasmon is taken as the first energy at which ε₁ rises through zero with an ε₂ under 2, or under 5 if that zero is sharp. The strongest peak of energy loss can lie far higher. Over 8 eV ε₁ often grazes zero, so the plasmon can be many eV wide, and another zero could have counted. Its energy hasn't been tested against measurement."], "values": {"unscreened_plasma_energy_of_free_electrons_eV": 3.1, "least_unscreened_plasma_energy_over_polarisations_eV": 2.02, "polarisation_of_plasmon_and_onset": "in the direction in which the crystal conducts best", "lowest_plasmon_eV": 15.4, "interband_onset_eV": null, "reflectance_percent": {"450 nm": 46, "550 nm": 46, "633 nm": 48, "650 nm": 48}, "permittivity_at_633_nm": {"ε1": 4.6, "ε2": 18}, "interband_ε2": {"0.5 eV": 48, "0.75 eV": 31, "1 eV": 26, "1.25 eV": 21, "1.5 eV": 18, "2 eV": 17, "3 eV": 14, "5 eV": 8.4}, "colour_CIELAB": {"L*": 74, "a*": 1, "b*": 0, "C*": 1}, "sunlight_absorbed_by_an_opaque_piece_percent": 49, "daylight_through_a_10_nm_film_percent": 27, "width_of_hyperbolic_range_eV": 0.0, "absorption_of_a_small_sphere_in_water_um2_per_um3": {"400 to 700 nm": 14, "700 to 1350 nm": 6.1}, "mean_interband_ε2_from_800_to_2500_nm": 27}, "structure": {"cell": {"a": 10.789, "b": 4.257, "c": 8.255, "beta": 107.71}, "sites": [["Y", "2a", 0, 0, 0], ["Y", "4i", 0.3718, 0, 0.3059], ["Pd", "4i", 0.3125, 0, 0.64], ["Ge", "4i", 0.0769, 0, 0.4004], ["Ge", "4i", 0.2911, 0, 0.9356]], "relaxed_in": "r²SCAN", "starting_structure": "a calculated one from the Alexandria database"}, "ground_state": {"method": "r²SCAN", "program": "dft", "energy_above_hull_meV_per_atom": 22, "magnetic_order": "none"}, "notes_on_the_results": {"notes": ["The free electrons' plasma energy is 3.10 eV (3.7 along b, 3.3 at 4° from a and 2.0 nearly perpendicular to the ab plane). The plasmon is given for light polarised in the direction in which the crystal conducts best. That polarisation's ε₁ first rises through zero at 1.70 eV, but with an ε₂ of 16 that is too damped to count as a plasmon. The lowest zero that is sharp, or has little loss, is the plasmon at 15.40 eV.", "For light polarised in the direction in which the crystal conducts best, the ε₂ of the transitions between bands is already over 1 at 0.3 eV, the lowest energy that is looked at, so no onset is given. A clear window, in which it stays under 1 just above the plasmon, is looked for only where the plasmon lies under 5 eV.", "At 633 nm, depending on the polarisation, the reflectance runs from 46 to 52%, a contrast of 5 points by the unrounded values.", "The absorption of a small sphere of it in water has no strong, clear peak between 0.5 and 5 eV, but rises to 56 μm² per μm³ by 5 eV. The sphere's plasmon needs ε₁ near −3.5 and a small ε₂.", "From 2.64 eV to 5.50 eV, ε₁ is negative for one polarisation and positive for another, and that is the widest of several such stretches. But to count as hyperbolic it has to be larger in size than ε₂ in both, and no such range is 0.05 eV wide. Within that stretch it comes nearest at 3.12 eV, where ε is −4.0 + 15i at 20° from c and 3.9 + 12i at 38° from a."]}, "run_times": {"this_property": ["r²SCAN single point with independent-particle optics (9 atoms, 384 k-points, 142 bands, k·p interpolation between the k-points): 51 s on 16 vCPUs (AMD EPYC)."]}}